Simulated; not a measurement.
{"formula": "Pd4CuAu3", "space_group": "I4/mmm", "property": "relaxed structure and formation energy", "method": {"name": "r²SCAN", "program": "dft", "known_error": "On alloys and other crystals with few anions or none in our tests, it missed measured formation enthalpies by 0.05 eV per atom and volumes by 1.5% on average. Its competing phases and elements may have used any of our builds. Put on one zero, their energies agreed within 0.13 meV per atom in nine of ten, but about one magnetic run in fifty ended in another state."}, "notes": ["A learned potential took the relaxation's first steps, and DFT finished it. No distortion of lower symmetry was looked for, except any that an order of spins or orbitals brings, so the crystal may be unstable against one.", "The values with spin–orbit coupling rest on a further run, with no atom moved. All the others leave it out.", "The hull is built from a list of measured and predicted phases of these elements, in the same method. Most of those were relaxed by a learned potential and then loosely by DFT, which in a few left the potential's cell as it was.", "In our tests the cohesive energies of 22 transition metals missed by 0.4 eV per atom on average, and a compound carries its elements' errors in proportion.", "The states at the Fermi level are averaged over about 0.1 eV.", "A label such as Au1 counts that element's sites, in the structure's order.", "The formation energy is relative to fcc Pd (ferromagnetic in r²SCAN, unlike the real metal; the moments lower that metal by about 10 meV per Pd atom), fcc Cu and fcc Au.", "Our list of phases has no other structure of this formula, so none was compared."], "values": {"formation_energy_eV_per_atom": -0.094, "energy_above_hull_meV_per_atom": 20, "cohesive_energy_eV_per_atom": 3.91, "band_gap_eV": 0.0, "states_at_fermi_level_per_eV_per_atom": 0.49, "unenhanced_sommerfeld_coefficient_mJ_per_K2_per_mol_of_atoms": 1.15, "density_g_per_cm3": 14.48, "volume_Å3_per_atom": 15.49, "magnetic_order": "none", "formation_energy_with_spin_orbit_eV_per_atom": -0.104, "band_gap_with_spin_orbit_eV": 0.0, "states_at_fermi_level_with_spin_orbit_per_eV_per_atom": 0.53, "dimensions_of_bonding": 3, "is_polar": false, "nearest_neighbours_Å": {"Pd–Au": 2.74, "Pd–Cu": 2.74, "Au–Au": 2.8}, "neighbours": {"Pd": "2 Cu at 2.74 Å, 6 Au (2 at 2.74 and 4 at 2.85 Å) and 4 Pd at 2.80 Å [cuboctahedron]", "Cu": "8 Pd at 2.74 Å and 4 Au at 2.80 Å [cuboctahedron]", "Au1": "8 Pd at 2.74 Å and 4 Cu at 2.80 Å [cuboctahedron]", "Au2": "4 Au at 2.80 Å and 8 Pd at 2.85 Å [cuboctahedron]"}, "shortest_distances_of_other_pairs_Å": {"Cu–Cu": 3.96}, "lowest_mixture_of_other_formulas": [{"formula": "PdAu", "space_group": "I4_1/amd", "share_of_atoms": 0.75, "formation_energy_eV_per_atom": -0.111, "structure_is_from": "our own calculations"}, {"formula": "PdCu", "space_group": "Pm-3m", "share_of_atoms": 0.25, "formation_energy_eV_per_atom": -0.124, "structure_is_from": "the Materials Project"}], "energy_above_that_mixture_meV_per_atom": 20}, "structure": {"cell": {"a": 3.96, "c": 15.802}, "sites": [["Pd", "8g", 0, 0.5, 0.1203], ["Cu", "2a", 0, 0, 0], ["Au", "2b", 0, 0, 0.5], ["Au", "4e", 0, 0, 0.25]], "relaxed_in": "r²SCAN", "before_relaxation": {"source": "a calculated one from the Alexandria database", "space_group": "I4/mmm", "cell": {"a": 4.003, "c": 16.037}, "sites": [["Pd", "8g", 0, 0.5, 0.1205], ["Cu", "2a", 0, 0, 0], ["Au", "2b", 0, 0, 0.5], ["Au", "4e", 0, 0, 0.2501]]}}, "notes_on_the_results": {"notes": ["No lower state came from starting with parallel or opposed spins. The first, coarse run had moments, which died in the relaxation."]}, "run_times": {"relaxation_and_ground_state": ["The learned potential PET-MAD, first guess at the structure, which DFT may not use (8 atoms): 16 s on 4 vCPUs (AMD EPYC).", "r²SCAN single point, 11 runs (8 atoms): from 9 s (243 k-points, light settings) to 18 s (800 k-points) on 4 vCPUs (AMD EPYC), summing to 2.4 min.", "r²SCAN single point, 2 runs (16 atoms, spin-polarised, light settings): 11 s (196 k-points) and 16 s (200 k-points) on 16 vCPUs (AMD EPYC).", "r²SCAN relaxation, 3 runs (8 atoms): from 11 s (800 k-points, 5 steps) to 16 s (400 k-points, spin-polarised, 6 steps) on 16 vCPUs (AMD EPYC), summing to 43 s.", "r²SCAN single point with band energies (8 atoms, 400 k-points, bands at 172 k-points): 27 s on 4 vCPUs (AMD EPYC).", "r²SCAN single point with density of states (8 atoms, 144 k-points, 1,152-point k-mesh for the density of states): 17 s on 4 vCPUs (AMD EPYC).", "r²SCAN+SOC single point with density of states (8 atoms, 144 k-points, 1,152-point k-mesh for the density of states): 20 s on 16 vCPUs (AMD EPYC).", "Together these used 37 vCPU-minutes."]}}